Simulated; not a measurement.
{"subject": "Segregation of Mo to the coincidence interface of Ir(111) with N-terminated TiN(111)", "series": ["Guests at the coincidence interface of Ir(111) with N-terminated TiN(111), in which the guest changes", "Mo at the interfaces of Ir (fcc), in which the other material or the faces that meet changes"], "method": "Plane-wave PAW r²SCAN, at a cutoff of 570 eV, with no spin–orbit coupling, zero-point energy or entropy. The periodic cell has 184 sites and one guest for every 1.02 nm² of the interface, 10.9 Å from its images. Its size is fixed, and its second interface, whose atoms are held, is 12.8 Å away across the Ir. The learned potential PET-MAD proposed forms at the interface from 44 starts. r²SCAN relaxed 6 of those forms, mostly the likeliest to be lowest. The perfect crystal, in a cell of 108 sites, was searched likewise. The starts had the guest both on sites and in holes, and an atom that it replaces goes to the perfect crystal. A guest beside a vacancy wasn't tried, and a large one may lie lower there. Nor was it tried on the sites of the TiN or inside that, where it may lie lower. Relaxations ran to 0.015 eV/Å, looser than the program's default, on 4 k-points with a Gaussian smearing of 0.25 eV. Each energy is a single point on 25 k-points, at a smearing of 0.15 eV, with a search for lower electronic states, extrapolated to no smearing. In those the program solves a few k-points and interpolates to the rest, which isn't its default, and the search's trials take a coarser mesh. The other cells' meshes are about as dense. The other methods are such single points on r²SCAN's lowest structures, scaled to their own volume of Ir: PBEsol (480 eV, lengths × 0.9959) and RPBE (480 eV, lengths × 1.011). Neighbours are an element's atoms up to 1.25 times as far as its nearest. A segregation energy is a form's energy less that of the guest's lowest form in the perfect crystal, so a negative one means that the interface binds it. Whether the guest would dissolve or precipitate isn't tested.", "known_errors": "In our tests on 6 cases at interfaces, twice the area moved the lowest segregation energy by 0.04 eV on average (8% of the mean size, and at most 0.11 eV), and the change in the work of separation by 0.07 eV on average (8% of the mean size, and at most 0.18 eV). Harder searches on other potentials found a form over 0.05 eV lower, in the bulk or at the interface, in none of 20 random cases, and on the faces in 4 of 20. None of those tests had a compound wire or SiO2. ", "lab_check": "Too few measurements could be compared to pass or fail our segregation energies at interfaces. Against the only one, a loosely measured enthalpy at Al's interface with Al₂O₃, r²SCAN bound the guest too weakly, by 57% of the measured size.", "clean_interface": {"method": "r²SCAN", "surface_cells_of_wire_and_partner": [16, 13], "angle_between_their_shortest_lattice_vectors_deg": 13.9, "wire_strain_percent": 0, "partner_principal_strains_percent": [0.8, 0.8], "wire_thickness_A": 12.8, "partner_thickness_A": 8.9, "wire_atoms_in_a_full_layer": 16, "wire_atoms_added_at_the_interface": -3, "wires_outer_layers": [{"atoms": 13, "spacing_from_the_partners_first_layer_A": 1.87}], "pairs_across_the_interface": {"Ir-N": {"shortest_A": 1.98, "within_2.54_A": {"pairs_per_nm2": 12.7, "mean_A": 2.0}}, "Ir-Ti": {"shortest_A": 2.95, "within_3.61_A": {"pairs_per_nm2": 29.3, "mean_A": 3.27}}}, "work_of_separation_J_m2": 2.52, "parted_face": "The faces keep the interface's own arrangement or number of atoms, so they aren't both perfect.", "work_of_adhesion_against_a_perfect_face_J_m2": 1.86, "work_of_parting_one_layer_within_the_wire_J_m2": 4.74, "found_by": "learned potentials' searches over translations and the number of the wire's atoms, with the lowest forms relaxed in r²SCAN. The orientation and termination were chosen, and the interface was kept sharp."}, "in_the_perfect_crystal": [{"form": "in place of Ir", "r²SCAN": {"site_without_the_guest": {"neighbours": "12 Ir at a mean 2.72 Å", "Voronoi_volume_A3": 14.2}, "guest_to_neighbours_A": {"Ir": [2.7, 2.7, 2.7, 2.7, 2.7, 2.7, 2.7, 2.7, 2.7, 2.7, 2.7, 2.7]}, "guest_Voronoi_volume_A3": 14.0, "largest_move_of_the_host_A": 0.03, "guest_Bader_charge_e": 1.23, "guest_Hirshfeld_moment_muB": 0.0}, "PBEsol": {"guest_Hirshfeld_moment_muB": 0.0}, "RPBE": {"guest_Hirshfeld_moment_muB": 0.0}}], "at_the_interface": [{"form": "interstitial, 0.5 Å from the plane", "such_places_per_nm2": 0.98, "r²SCAN": {"nearest_site_of_the_clean_cell_A": 2.15, "guest_to_neighbours_A": {"N": [2.09, 2.1, 2.3], "Ir": [2.6, 2.61, 2.67, 2.83, 2.95, 2.96, 3.03, 3.12]}, "guest_Voronoi_volume_A3": 13.3, "largest_move_of_the_host_A": 0.26, "guest_Bader_charge_e": 1.46, "guest_Hirshfeld_moment_muB": 0.0, "segregation_energy_eV": -0.64}, "PBEsol": {"guest_Hirshfeld_moment_muB": 0.0}, "RPBE": {"guest_Hirshfeld_moment_muB": 0.0}}, {"form": "interstitial, 0.7 Å from the plane", "such_places_per_nm2": 0.98, "r²SCAN": {"nearest_site_of_the_clean_cell_A": 2.15, "guest_to_neighbours_A": {"N": [2.1, 2.2], "Ir": [2.58, 2.66, 2.68, 2.73, 2.77, 2.77, 2.8, 2.89]}, "guest_Voronoi_volume_A3": 13.3, "largest_move_of_the_host_A": 0.23, "guest_Bader_charge_e": 1.39, "guest_Hirshfeld_moment_muB": 0.0, "segregation_energy_eV": -0.41}}, {"form": "interstitial, 0.6 Å from the plane", "such_places_per_nm2": 0.98, "r²SCAN": {"nearest_site_of_the_clean_cell_A": 2.24, "guest_to_neighbours_A": {"N": [2.18, 2.19, 2.2], "Ir": [2.58, 2.58, 2.58, 2.85, 2.88, 2.91, 2.97, 2.97, 3.02], "Ti": [2.69]}, "guest_Voronoi_volume_A3": 12.5, "largest_move_of_the_host_A": 0.21, "guest_Bader_charge_e": 1.45, "guest_Hirshfeld_moment_muB": 0.0, "segregation_energy_eV": -0.3}}, {"form": "in place of Ir, 0.9 Å from the plane", "such_places_per_nm2": 0.98, "r²SCAN": {"site_without_the_guest": {"neighbours": "1 N at a mean 1.98 Å and 7 Ir at a mean 2.71 Å", "Voronoi_volume_A3": 15.8}, "guest_to_neighbours_A": {"N": [1.95], "Ir": [2.54, 2.64, 2.64, 2.69, 2.75, 2.79, 2.84]}, "guest_Voronoi_volume_A3": 15.3, "largest_move_of_the_host_A": 0.1, "guest_Bader_charge_e": 1.41, "guest_Hirshfeld_moment_muB": 0.0, "segregation_energy_eV": -0.25}}, {"form": "in place of Ir, 0.9 Å from the plane", "such_places_per_nm2": 0.98, "r²SCAN": {"site_without_the_guest": {"neighbours": "1 N at a mean 1.99 Å and 9 Ir at a mean 2.73 Å", "Voronoi_volume_A3": 13.6}, "guest_to_neighbours_A": {"N": [1.99], "Ir": [2.61, 2.62, 2.68, 2.68, 2.73, 2.74, 2.75, 2.77, 2.79]}, "guest_Voronoi_volume_A3": 13.3, "largest_move_of_the_host_A": 0.04, "guest_Bader_charge_e": 1.4, "guest_Hirshfeld_moment_muB": 0.0, "segregation_energy_eV": -0.22}}, {"form": "in place of Ir, 0.9 Å from the plane", "such_places_per_nm2": 0.98, "r²SCAN": {"site_without_the_guest": {"neighbours": "1 N at a mean 1.99 Å and 9 Ir at a mean 2.73 Å", "Voronoi_volume_A3": 13.6}, "guest_to_neighbours_A": {"N": [2.0], "Ir": [2.6, 2.61, 2.7, 2.71, 2.72, 2.75, 2.76, 2.77, 2.77]}, "guest_Voronoi_volume_A3": 13.4, "largest_move_of_the_host_A": 0.06, "guest_Bader_charge_e": 1.39, "guest_Hirshfeld_moment_muB": 0.0, "segregation_energy_eV": -0.11}}], "lowest_form": {"segregation_energy_eV": {"r²SCAN": -0.64, "RPBE": -0.47}}, "cohesion": {"method": "The cell is parted between its two materials by 13 Å of vacuum, with a dipole correction, and relaxed. The change in the work of separation is the guest's energy on the faces less that in its lowest form at the interface (Rice and Wang's measure), so a positive one strengthens it and a negative one embrittles it. This is ideal brittle parting, with no plasticity, and it matters only as far as the guest gathers there. r²SCAN relaxed 9 of the potential's forms on the faces. The two materials stay joined at the cell's second interface.", "lab_check": "This sort missed its lab check, of the sign of a guest's effect on adhesion. With the guest in the lowest form that counted on either face, r²SCAN (in some cases r²SCAN+rVV10) had the right sign in 12 of 13 cases where it lowers a measured adhesion, and in 6 of 11 where it raises one (3 of 11 before we found values on oxides' faces unsound, and stopped counting them). With the guest kept on the wire's face those were 9 of 13 and 9 of 11. Most of the measurements are loose, and a bare face can be far more reactive than a real one.", "with_the_guest_on_the_face_of_the_wire": {"form": "added, in the outermost plane of the face of Ir", "r²SCAN": {"guest_to_neighbours_A": {"Ir": [2.64, 2.64, 2.65, 2.69, 2.69, 2.71, 2.71, 2.72, 2.72]}, "largest_move_of_the_host_A": 0.09, "guest_Bader_charge_e": 1.1, "guest_Hirshfeld_moment_muB": 0.0, "change_in_work_function_eV": 0.03, "segregation_energy_eV": -0.82}, "PBEsol": {"guest_Hirshfeld_moment_muB": 0.0}, "RPBE": {"guest_Hirshfeld_moment_muB": 0.0}, "change_in_work_of_separation_eV_per_guest": {"r²SCAN": -0.18, "RPBE": -0.22}, "at_this_coverage": {"r²SCAN": {"J_m2": -0.03, "percent_of_the_clean_work": -1.1}}}, "with_the_guest_on_the_face_of_the_other_material": {"form": "added, 1.0 Å beyond the outermost plane of the face of TiN", "r²SCAN": {"guest_to_neighbours_A": {"N": [1.86, 1.86, 1.86]}, "largest_move_of_the_host_A": 0.3, "guest_Bader_charge_e": 1.7, "guest_Hirshfeld_moment_muB": 0.77, "change_in_work_function_eV": -1.46, "segregation_energy_eV": 0.85}, "PBEsol": {"guest_Hirshfeld_moment_muB": 0.53}, "RPBE": {"guest_Hirshfeld_moment_muB": 0.62}, "change_in_work_of_separation_eV_per_guest": {"r²SCAN": 1.49, "RPBE": 1.17}, "at_this_coverage": {"r²SCAN": {"J_m2": 0.23, "percent_of_the_clean_work": 9.2}}}}, "structure": {"about": "The lowest form at the interface, relaxed in r²SCAN, in Å, from the guest outwards. The interface is normal to z.", "cell": [[10.875, 0.0, 0.0], [-5.437, 9.418, 0.0], [0.025, 1.084, 21.751]], "atoms": "Mo 0.00 0.00 0.00; N 0.53 -1.48 1.38; N -1.55 0.61 1.28; N 1.22 1.38 1.38; Ir 1.35 2.17 -0.48; Ir 1.06 -2.34 -0.46; Ir -2.61 0.24 -0.47; Ir 2.78 -0.24 -0.45; Ir 1.23 0.69 -2.59; Ti -1.15 -1.06 2.50; Ir -1.74 -2.35 -0.42; Ti 1.78 -0.26 2.41; Ir -0.20 -1.58 -2.58; Ir -1.46 0.78 -2.64; Ti -0.40 1.99 2.38; N -2.35 -2.25 1.49; N 0.09 0.18 3.70; N 3.40 -0.79 1.40; N -0.73 3.61 1.37; Ir -0.13 3.05 -2.61; Ir 2.58 -1.64 -2.61; Ti 0.97 -3.19 2.41; Ti -3.24 1.08 2.33; Ir -2.91 -1.57 -2.57; Ti 2.54 2.61 2.41; Ir -0.22 4.41 -0.42; Ir 4.04 2.26 -0.44; N -0.74 -2.73 3.74; N -2.84 -0.53 3.70; N -0.28 -4.44 1.53; Ir -0.20 -4.68 -0.44; N 2.62 -3.69 1.38; N 2.18 -1.99 3.70; N -4.56 -0.08 1.44; Ir 2.60 3.07 -2.61; Ir 3.98 0.72 -2.60; N -2.00 2.36 3.69; Ir -4.13 2.45 -0.45; N -3.68 2.79 1.47; Ir 1.20 -3.93 -2.59; N 3.01 0.91 3.74; N 0.91 3.08 3.72; Ir -2.82 3.14 -2.60; Ir -4.15 0.80 -2.60; N 4.21 2.13 1.53; Ir -1.55 -3.95 -2.60; Ti -1.95 -3.94 2.40; Ir 1.21 -0.83 -4.81; Ti -4.07 -1.79 2.37; Ir -0.12 1.53 -4.83; N 2.20 4.32 1.52; Ir -1.50 -0.82 -4.81; Ti 3.85 -2.46 2.40; Ti -1.56 0.68 4.89; Ti 0.52 -1.55 4.92; Ir 2.50 4.59 -0.43; Ti 4.66 0.40 2.39; Ir 2.60 -4.56 -0.44; Ti 1.32 1.36 4.93; Ti -2.44 4.06 2.35; Ir -5.34 -0.03 -0.42; Ti 0.49 4.82 2.40; Ir 2.60 1.52 -4.82; Ir -0.15 -3.18 -4.82; Ir -2.85 1.54 -4.84; Ti -2.43 -2.24 4.91; Ti 3.40 -0.79 4.93; Ir 5.27 -1.61 -2.59; Ti -0.74 3.60 4.91; Ir 3.95 -3.96 -2.60; N -1.17 -1.04 6.07; Ir 3.94 -0.84 -4.81; Ir 1.23 3.88 -4.82; Ir 2.58 -3.18 -4.81; Ir -1.49 3.88 -4.82; N 1.77 -0.31 6.12; N -0.33 1.87 6.10; N -4.93 1.63 3.72; N 5.53 -2.91 1.38; N 5.10 -1.26 3.70; Ir -2.87 -3.17 -4.81; Ir -4.22 -0.82 -4.81; Ti -0.31 -4.41 4.94; Ti -4.52 -0.05 4.88; Ti 2.62 -3.69 4.92; Ti -5.34 3.27 2.40; Ti -3.63 2.85 4.90; Ti 4.25 2.12 4.95; Ir 6.35 -2.56 -0.42; Ir -5.56 3.12 -2.61; Ti 2.15 4.29 4.94; N -3.24 1.16 6.07; N 0.93 -3.21 6.13; N 4.27 -4.15 3.70; Ir -0.13 -0.04 -7.03; N -4.08 4.54 3.72; N 2.60 2.60 6.15; Ti 0.12 0.09 7.41; Ir -4.21 3.89 -4.82; Ir 2.58 -0.05 -7.04; Ir 1.23 2.31 -7.05; Ir -5.56 1.53 -4.83; N -4.11 -1.74 6.08; N -2.01 -3.93 6.11; Ir 1.22 -2.40 -7.05; Ir -1.49 2.33 -7.04; Ir -1.51 -2.39 -7.03; Ir -2.87 -0.04 -7.04; N 3.85 -2.47 6.13; N 4.69 0.44 6.10; N -2.42 4.06 6.13; N 0.48 4.78 6.12; Ir 5.29 -3.18 -4.82; Ti 5.49 -2.92 4.92; Ti -2.84 -0.52 7.39; Ti -0.81 -2.72 7.45; Ti 2.20 -2.01 7.42; Ti -1.96 2.32 7.43; Ti 0.91 3.00 7.50; Ir 6.62 -3.98 -2.60; Ti 3.08 0.93 7.50; Ir 3.94 -2.40 -7.05; N -1.55 0.60 8.31; Ir -0.12 -4.74 -7.03; Ir -4.21 2.31 -7.05; N 0.48 -1.58 8.37; Ir -4.22 -2.39 -7.04; N 1.35 1.27 8.39; N -5.33 3.33 6.11; N 7.19 -3.43 3.74; N -7.04 3.79 3.76; Ir 2.59 -4.75 -7.05; Ir -2.85 -4.75 -7.03; N -2.50 -2.21 8.32; Ir -5.59 -0.05 -7.04; Ti -4.87 1.72 7.44; Ti 5.12 -1.21 7.45; N 3.45 -0.75 8.44; N -0.73 3.52 8.43; Ir -6.93 3.89 -4.83; Ir 1.18 0.77 -9.23; Ir -0.16 -1.58 -9.26; Ir -1.52 0.76 -9.26; N -4.46 0.01 8.32; Ti 4.25 -4.18 7.43; N -3.58 2.86 8.38; Ti -4.09 4.56 7.43; N 2.06 4.34 8.40; N 2.60 -3.68 8.60; N 4.37 2.19 8.40; Ir 2.54 -1.63 -9.27; Ir -0.13 3.13 -9.27; Ir -2.86 -1.61 -9.27; Ir 5.31 -4.75 -7.06; Ir 3.93 0.69 -9.23; Ir 2.63 3.12 -9.23; Ir 1.22 -3.96 -9.24; Ir -6.93 2.31 -7.02; Ir -2.86 3.08 -9.24; Ir -1.47 -3.95 -9.26; Ir -4.24 0.71 -9.27; Ir 1.18 0.42 10.29; Ir -1.51 0.32 10.30; N 5.46 -2.88 8.38; Ir -0.05 -2.00 10.29; Ir -0.18 2.74 10.27; Ir 5.30 -1.64 -9.26; Ir 3.96 -3.97 -9.24; Ti 7.10 -3.41 7.44; Ir 2.60 -2.12 10.33; Ir -2.76 -2.11 10.30; Ir 3.88 0.14 10.27; Ir -2.96 2.62 10.29; Ti -7.09 3.86 7.52; Ir 2.60 2.61 10.45; Ir -4.24 0.20 10.30; Ir -5.55 3.08 -9.26; N -5.81 5.02 8.43; Ir 1.41 4.93 10.29; Ir -1.49 4.98 10.34; Ir 5.38 -2.21 10.29; Ir -5.67 2.48 10.29; Ir 6.70 -3.97 -9.27; Ir -4.16 4.97 10.34; Ir -6.76 4.96 10.27"}, "run_times": ["relaxations with the learned potential PET-MAD, which propose the guest's sites, 3 runs (108 to 184 atoms): 116 to 181 s each on 16 vCPUs (AMD EPYC, Intel Xeon).", "r²SCAN relaxation, 4 runs (108 to 109 atoms): 135 to 540 s each on 8 vCPUs (AMD EPYC, Intel Xeon).", "r²SCAN single point, with a search for lower electronic states, in the DFT code, 9 runs (108 to 185 atoms): 302 to 5,184 s each on 16 vCPUs (AMD EPYC, Intel Xeon, Intel Xeon 6975P-C).", "PBEsol stresses of the perfect crystal, for its lattice, in the DFT code (1 atoms): 5 s on 16 vCPUs (AMD EPYC).", "PBEsol single point, with a search for lower electronic states, in the DFT code, 2 runs (108 to 185 atoms): 349 to 650 s each on 16 vCPUs (AMD EPYC, Intel Xeon).", "PBEsol single point, with a search for lower electronic states, in the DFT code, 3 runs (108 to 184 atoms): 21 to 62 s each on one H200.", "RPBE stresses of the perfect crystal, for its lattice, in the DFT code (1 atoms): 5 s on 16 vCPUs (AMD EPYC).", "RPBE single point, with a search for lower electronic states, in the DFT code, 2 runs (108 to 185 atoms): 298 to 684 s each on 16 vCPUs (AMD EPYC, Intel Xeon).", "RPBE single point, with a search for lower electronic states, in the DFT code, 3 runs (108 to 184 atoms): 22 to 40 s each on one H200.", "r²SCAN relaxation, 9 runs (184 to 185 atoms): 298 to 675 s each on 16 vCPUs (AMD EPYC, Intel Xeon).", "r²SCAN relaxation, 16 runs (183 to 185 atoms): 21 to 60 s each on one H100.", "r²SCAN single point, with a search for lower electronic states, in the DFT code (184 atoms): 96 s on one H200.", "r²SCAN single point, with a search for lower electronic states, in the DFT code, 4 runs (185 atoms): 88 to 155 s each on one H100.", "PBEsol single point, with a search for lower electronic states, in the DFT code, 3 runs (185 atoms): 50 to 67 s each on one H100.", "RPBE single point, with a search for lower electronic states, in the DFT code, 3 runs (185 atoms): 49 to 62 s each on one H100."]}